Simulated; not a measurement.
{"formula": "BaVO3Cl", "space_group": "Pnma", "property": "orbital make-up of the electronic states", "method": {"name": "r²SCAN, with Löwdin's projections of the states", "program": "our DFT code", "known_error": "In our tests on 61 crystals, our DFT code and VASP agreed within 0.05 eV on a centre and 1 point on a share nine times in ten, but another choice of orbitals often changes a share by 10 to 60% of itself, and typically moves a centre by 0.1 eV, or by 0.3 for an early metal's d and 0.7 for a metal's p."}, "notes": ["Our DFT code projects the states on free atoms' orbitals, made orthogonal by Löwdin's method, and our own script averages over energy, so counts and shares are approximate.", "A shell's centre is the mean energy of the middle 80% of its filled states, over all its element's atoms, and its marks are the means around their 10% and 90% points. Its count includes its share of the bonds, so a formally empty shell has one too.", "What a shell has below the lowest energy that is counted, as in the 2s bands of N, O and F, is left out, so its count can be short.", "Energies are from the valence-band top, and states are counted down to −12 eV, or −17 for Ba 5p. A shell may have gaps between its marks, so its centre is a mean and needn't be a level. Weight in a distant band can pull a mark far out, and the centre too.", "The shares of the highest filled and the lowest empty state are means over any states that are degenerate with them. Those within 0.3 eV can differ, since a flatter band nearby can outweigh that state.", "The rest of the states lies in shells that aren't named, such as most elements' outer s, or in no orbital, as between the atoms. Most metals' empty p shells aren't projected on, so their neighbours' counts and shares take in part of that weight.", "The empty d shell of Ba is projected on for the shares, and not for the counts.", "The d shell of Ba is wide enough to take in part of the neighbours' states, so its weight in the filled states can be too high.", "These states are calculated without spin–orbit coupling, which would split Ba 5p.", "The remaining notes are on the crystal's structure and ground state.", "In our tests on thirteen oxides of pentavalent V, the gap in r²SCAN was from 13% narrower than the measured one to 30% wider, and more often wider."], "structure": {"cell": {"a": 10.516, "b": 5.271, "c": 7.387}, "sites": [["Ba", "4c", 0.1958, 0.25, 0.0972], ["V", "4c", 0.0428, 0.25, 0.5485], ["O", "4c", 0.143, 0.25, 0.7142], ["O", "8d", 0.0932, 0.5073, 0.4058], ["Cl", "4c", 0.3956, 0.25, 0.4251]], "relaxed_in": "r²SCAN", "starting_structure": "a calculated one from the Materials Project"}, "values": {"filled_shells": {"Ba 5p": {"electrons_per_atom": 6.0, "centre_eV": -10.05, "lower_mark_eV": -10.2, "upper_mark_eV": -9.4}, "V 3d": {"electrons_per_atom": 2.9, "centre_eV": -3.44, "lower_mark_eV": -4.2, "upper_mark_eV": -1.9}, "O 2p": {"electrons_per_atom": 4.8, "centre_eV": -2.36, "lower_mark_eV": -4.1, "upper_mark_eV": -0.7}, "Cl 3p": {"electrons_per_atom": 5.8, "centre_eV": -0.68, "lower_mark_eV": -1.7, "upper_mark_eV": -0.2}}, "shares_within_0.3_eV_of_the_valence_band_top_percent": {"Cl 3p": 73, "O 2p": 20, "Ba 5d": 3, "V 3d": 1, "the rest": 2}, "shares_within_0.3_eV_of_the_conduction_band_bottom_percent": {"V 3d": 78, "O 2p": 19, "Ba 5d": 1, "the rest": 3}, "shares_of_the_highest_filled_state_percent": {"Cl 3p": 63, "O 2p": 29, "Ba 5d": 4, "V 3d": 2, "the rest": 2}, "shares_of_the_lowest_empty_state_percent": {"V 3d": 77, "O 2p": 17, "Ba 5d": 1, "the rest": 4}}, "ground_state": {"method": "r²SCAN", "program": "our DFT code", "energy_above_hull_meV_per_atom": 0, "magnetic_order": "none"}, "notes_on_the_results": {"notes": ["The highest energy at which Ba 5p holds most of the states is −9.67 eV, and the next band begins 5.20 eV above that."]}, "run_times": {"this_property": ["Our DFT code, r²SCAN single point with density of states, 2 runs (24 atoms, 60 k-points, 528-point k-mesh for the density of states): 33 to 45 s each on 16 vCPUs (AMD EPYC).", "Of these, the runs added for the analysis of the shells (methods run: r²SCAN) used 12 vCPU-minutes.", "Of these, the runs added for the analysis of the band edges (methods run: r²SCAN) used 8.8 vCPU-minutes.", "A calculation may also rest on runs that weren't added for it."]}}